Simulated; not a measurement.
{"step": "cyclo[CCCH2CH2CCCH2CH]* → cyclo[CCCH2CHCCCHCH2]* + H*", "face": "Ir(211)", "about": "Part of a network of reactions for the thermal atomic layer deposition of Ir on itself. The slab was cut from the crystal at rev-vdW-DF2's lattice (a = 3.859 Å), and is 8.5 Å thick, with its lowest 50% of atoms held. It has (111) terraces three atoms wide, between (100) steps. In rev-vdW-DF2's tests of this slab with Cl, CO and an adatom, a finer k-mesh than the energies' moved an energy of adsorption by up to 0.008 eV (0.4%), a wider cell (where the site was the same) by 0.009 eV (0.5%), and more held layers by 0.02 eV (1.2%), where the percentages are of those energies' mean size.", "method": "Plane-wave PAW DFT in our DFT code. rev-vdW-DF2 made the structures and vibrations, from starts that learned potentials proposed, and r²SCAN+rVV10, optB88-vdW and RPBE are single points on those structures. optB88-vdW is close kin to rev-vdW-DF2, so their agreement shows little, and RPBE has no dispersion, so it binds large fragments too weakly. A star marks what is adsorbed. Each fragment is alone in its cell on a clean face, where a film that grows is crowded and rough. Energies are electronic, with no zero-point energy unless they say so. The slab is Ir72, with its lowest 36 atoms held, in a cell of 1.09 nm² by 25 Å, with a dipole correction. Its k-mesh is 2×2 shifted for structures and 3×3 shifted for energies, which are extrapolated from a Gaussian smearing of 0.2 eV. Each energy had a search for lower electronic states. rev-vdW-DF2's also tested for a magnet, and the other methods have spin only where it found one. Wavenumbers are with the slab held still, so by the reduced mass the stretch of a bond to one of its atoms is too low, by up to about half where that atom is much the lighter. Reactants and products are each at their lowest found, and apart, from runs that aren't among those timed here. Atoms count as bonded within 1.22 times the sum of their covalent radii plus 0.1 Å, and hollows of different stacking aren't told apart.", "search": "The learned potential PET-MAD began 18 scans and 40 guesses with the bonds half made, and refined the lowest, which it also tried at 24 other places. Another learned potential climbed from 32 copies of the lowest tops. DFT tried 1 of the lowest paths, and a lower one may exist. Moves between sites and conformers are taken to be faster than the step. One calculator jumped between all these structures, which is the likely cause of any warning on its trajectory's energy.", "known_errors": ["Against 15 barriers of small molecules on Ru, Rh, Ir and NiAl, derived from measurements (three are those of functionals that match molecular beams, one of them RPBE), the mean absolute error was 0.41 eV (46% of the mean size) in rev-vdW-DF2, 0.50 (55%) in r²SCAN+rVV10, 0.35 (39%) in optB88-vdW and 0.16 (18%) in RPBE. On average rev-vdW-DF2 put the 7 from the gas 0.56 eV (77%) too low, the 5 splittings on the surface 0.29 eV (31%) too low and the 3 recombinations 0.28 eV (22%) too high. In rev-vdW-DF2, 29 differences between them of over 0.2 eV (0.87 on average) were 58% off, and 86% had the right sign. So rev-vdW-DF2 missed our pass mark (0.2 eV and 25%, with differences under 50% off and 85% right in sign). RPBE met it. Trends between faces are barely tested. No measured case had a halogen, a precursor or a large ligand, or was on Mo or a silicide.", "A random 162 steps were searched again on PET-MAD alone, about three times as hard and from another seed. In rev-vdW-DF2 its top was over 0.1 eV lower (about 14% of a typical barrier) in 24, and that much higher in 11. Only 10 of the lower ones were converged saddles that lead to the products, and those were at most 0.5 eV lower.", "As a test of the program alone, VASP made r²SCAN+rVV10 single points on the same structures for 1099 steps of smaller fragments without spin. Its barriers differed from our DFT code's by a mean 0.004 eV (0.6% of their mean size), and by at most 0.03."], "outcome": "The top is a saddle that was converged on DFT's forces, with a negative curvature along its mode. DFT relaxations from its two sides gave the structures before and after it. Those could stop at 0.05 eV/Å, so either may be a shelf and no true minimum.", "top_above_the_reactants_eV": {"rev-vdW-DF2": 0.77, "r²SCAN+rVV10": 0.77, "optB88-vdW": 0.87, "RPBE": 0.91, "range": "0.14 eV, 17% of their mean size (0.10 eV without RPBE)"}, "reaction_energy_eV": {"rev-vdW-DF2": -0.24, "r²SCAN+rVV10": -0.29, "optB88-vdW": -0.14, "RPBE": -0.09, "range": "0.20 eV, 105% of their mean size (0.15 eV without RPBE)", "signs": "agree"}, "rates": {"about": "By transition-state theory, at kT/h over the highest in free energy of the top and the two sides, with no tunnelling, diffusion or count of equivalent paths. Where two fragments meet, a constant is per site, and is to be multiplied by both coverages. The adsorbate's atoms vibrate harmonically on a rigid slab, with imaginary modes and those under 50 cm⁻¹ raised to that, which understates the entropy of what is loosely bound.", "°C": [200, 300, 400], "forward": {"rev-vdW-DF2_zero_point_change_to_the_top_eV": -0.15, "rev-vdW-DF2_prefactor_over_the_top_at_300_°C_per_s": "4.8e+12", "log10_rate_constant_per_s": {"rev-vdW-DF2": [6.1, 7.3, 8.1], "r²SCAN+rVV10": [6.0, 7.2, 8.1], "optB88-vdW": [5.0, 6.4, 7.4], "RPBE": [4.5, 6.0, 7.0], "range": [1.6, 1.3, 1.1], "range_without_RPBE": [1.1, 0.9, 0.7]}}, "backward": {"rev-vdW-DF2_zero_point_change_to_the_top_eV": 0.0, "rev-vdW-DF2_prefactor_over_the_top_at_300_°C_per_s": "1.1e+13", "log10_rate_constant_per_s": {"rev-vdW-DF2": [2.3, 4.2, 5.6], "r²SCAN+rVV10": [1.7, 3.7, 5.1], "optB88-vdW": [2.2, 4.2, 5.5], "RPBE": [2.2, 4.2, 5.5], "range": [0.6, 0.5, 0.5], "range_without_RPBE": [0.6, 0.5, 0.5]}}}, "in_rev-vdW-DF2": {"apart": {"cyclo[CCCH2CH2CCCH2CH]*": "C to 2 Ir (×4); C to 1 Ir", "cyclo[CCCH2CHCCCHCH2]*": "C to 2 Ir (×4); C to 1 Ir (×2)", "H*": "H to 2 Ir"}, "along_the_path": {"before": {"eV_against_the_top_on_the_structures_mesh": -0.77, "parting_C3–H5_Å": 1.1, "bonded": "C to 2 Ir (×4); C to 1 Ir"}, "top": {"eV_against_the_top_on_the_structures_mesh": 0.0, "parting_C3–H5_Å": 1.57, "bonded": "C to 2 Ir (×4); C to 1 Ir (×2); H to 1 Ir"}, "after": {"eV_against_the_top_on_the_structures_mesh": -0.5, "parting_C3–H5_Å": 2.59, "bonded": "C to 2 Ir (×4); C to 1 Ir (×2); H to 2 Ir"}}, "at_the_top": {"bonds_to_the_slab_Å": {"C1–Ir(s)": [2.08, 2.2], "C2–Ir(s)": [2.1, 2.14], "C3–Ir(s)": [2.41], "H5–Ir(s)": [1.63], "C9–Ir(s)": [2.12, 2.13], "C10–Ir(s)": [2.11, 2.12], "C14–Ir(s)": [2.22]}, "own_bonds_Å": {"C1–C2": 1.44, "C2–C3": 1.49, "C3–C6": 1.54, "C6–C9": 1.52, "C9–C10": 1.47, "C10–C11": 1.52, "C1–C14": 1.48, "C11–C14": 1.54}, "bader_charge_e": -0.65, "bader_charges_e": {"C1": -0.22, "C2": -0.22, "C3": -0.03, "C6": 0.05, "C9": -0.21, "C10": -0.21, "C11": 0.04, "C14": -0.06}, "work_function_eV": {"clean": 5.53, "with_it": 4.64}, "d_band_centre_of_the_bonded_atoms_when_clean_eV": -2.1, "largest_move_of_a_slab_atom_Å": 0.21, "wavenumbers_cm-1": "786i 186 237 268 281 310 342 374 380 399 430 464 505 518 583 646 691 727 736 805 837 879 907 951 976 1024 1076 1080 1116 1173 1194 1197 1236 1268 1298 1311 1387 1415 2071 2885 2905 2944 2949 2951 2981", "structure_Å": "C1 0.00 0.00 1.20; C2 -1.13 0.89 1.19; C3 -2.56 0.82 1.61; H4 -2.73 1.48 2.48; H5 -3.70 1.71 1.00; C6 -3.30 -0.51 1.80; H7 -2.96 -0.96 2.76; H8 -4.37 -0.27 1.92; C9 -3.14 -1.52 0.68; C10 -2.00 -2.45 0.67; C11 -0.90 -2.41 1.73; H12 -0.45 -3.42 1.80; H13 -1.33 -2.18 2.72; C14 0.25 -1.44 1.43; H15 1.09 -1.62 2.12; Ir(s) -0.92 0.10 -0.79; Ir(s) 1.51 0.85 0.04; Ir(s) -0.65 2.59 0.05; Ir(s) -3.13 1.77 -0.52; Ir(s) -3.40 -0.81 -1.30; Ir(s) -4.85 -2.60 0.01; Ir(s) -1.29 -2.53 -1.32; Ir(s) -2.75 -4.31 0.00; Ir(s) 1.17 -1.73 -0.57"}}, "run_times": ["a search for a fragment's poses with the learned potential PET-MAD (87 atoms): 736 s on 16 vCPUs (Intel Xeon).", "a search for a step's saddles with the learned potential PET-MAD (87 atoms): 1,140 s on 16 vCPUs (AMD EPYC).", "rev-vdW-DF2 search for a saddle and its ends in our DFT code, with the learned potential PET-MAD choosing the steps (87 atoms): 525 s on 16 vCPUs (AMD EPYC).", "rev-vdW-DF2 relaxation of a slab in our DFT code (72 atoms): 37 s on 16 vCPUs (AMD EPYC).", "rev-vdW-DF2 single point on a slab in our DFT code, with a search for lower electronic states, 3 runs (72 to 87 atoms): 23 to 388 s each on 16 vCPUs (AMD EPYC).", "r²SCAN+rVV10 single point on a slab in our DFT code, with a search for lower electronic states, 2 runs (72 to 87 atoms): 120 to 391 s each on 16 vCPUs (AMD EPYC, Intel Xeon).", "optB88-vdW single point on a slab in our DFT code, with a search for lower electronic states, 2 runs (72 to 87 atoms): 48 to 78 s each on 16 vCPUs (AMD EPYC).", "RPBE single point on a slab in our DFT code, with a search for lower electronic states, 2 runs (72 to 87 atoms): 37 to 45 s each on 16 vCPUs (AMD EPYC).", "searches for saddles and their ends with a learned potential, and not DFT (87 atoms): 15 s on one shared H100.", "rev-vdW-DF2 force constants of an adsorbate by finite differences in our DFT code, 3 runs (87 atoms): 1,367 to 1,511 s each on 16 vCPUs (Intel Xeon)."]}